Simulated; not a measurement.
{"formula": "C10H14F6N2O4V2", "space_group": "P-1", "property": "orbital make-up of the electronic states", "method": {"name": "r²SCAN+rVV10, with Löwdin's projections of the states", "program": "our DFT code", "known_error": "In our tests on 61 crystals, our DFT code and VASP agreed within 0.05 eV on a centre and 1 point on a share nine times in ten, but another choice of orbitals often changes a share by 10 to 60% of itself, and typically moves a centre by 0.1 eV, or by 0.3 for an early metal's d and 0.7 for a metal's p."}, "notes": ["Our DFT code projects the states on free atoms' orbitals, made orthogonal by Löwdin's method, and our own script averages over energy, so counts and shares are approximate.", "A shell's centre is the mean energy of the middle 80% of its filled states, over all its element's atoms, and its marks are the means around their 10% and 90% points. Its count includes its share of the bonds, so a formally empty shell has one too.", "Energies are from the valence-band top, and states are counted down to −12 eV. A shell may have gaps between its marks, so its centre is a mean and needn't be a level. Weight in a distant band can pull a mark far out, and the centre too.", "The shares of the highest filled and the lowest empty state are means over any states that are degenerate with them. Those within 0.3 eV can differ, since a flatter band nearby can outweigh that state.", "The rest of the states lies in shells that aren't named, such as most elements' outer s, or in no orbital, as between the atoms. Most metals' empty p shells aren't projected on, so their neighbours' counts and shares take in part of that weight.", "The remaining notes are on the crystal's structure and ground state.", "Without a U, the gap in r²SCAN+rVV10 of a compound with moments on an open d shell can be several times too narrow.", "r²SCAN+rVV10 can choose the wrong magnetic order, or give one to a crystal that really has none."], "caution": "Some of these results are doubtful; see the notes after them.", "structure": {"cell": {"a": 5.456, "b": 7.158, "c": 9.331, "alpha": 101.96, "beta": 98.72, "gamma": 95.44}, "sites": [["N", "2i", 0.0148, 0.1631, 0.221], ["H", "2i", 0.0255, 0.0613, 0.2866], ["H", "2i", 0.1077, 0.2355, 0.5758], ["H", "2i", 0.2704, 0.7223, 0.6851], ["H", "2i", 0.2505, 0.3993, 0.5061], ["H", "2i", 0.2968, 0.477, 0.8387], ["H", "2i", 0.3076, 0.2889, 0.9613], ["H", "2i", 0.3047, 0.0562, 0.1271], ["V", "2i", 0.4152, 0.794, 0.3723], ["C", "2i", 0.0034, 0.4281, 0.0464], ["C", "2i", 0.1511, 0.711, 0.7663], ["C", "2i", 0.1609, 0.577, 0.853], ["C", "2i", 0.1751, 0.2939, 0.0371], ["C", "2i", 0.1773, 0.1636, 0.1267], ["O", "2i", 0.2563, 0.2749, 0.5354], ["O", "2i", 0.4359, 0.719, 0.2006], ["F", "2i", 0.0861, 0.8742, 0.345], ["F", "2i", 0.2598, 0.5844, 0.4348], ["F", "2i", 0.4246, 0.9441, 0.6025]], "relaxed_in": "r²SCAN+rVV10", "starting_structure": "a measured one from the Crystallography Open Database"}, "values": {"filled_shells": {"N 2p": {"electrons_per_atom": 2.9, "centre_eV": -7.64, "lower_mark_eV": -11.0, "upper_mark_eV": -4.0}, "H 1s": {"electrons_per_atom": 0.5, "centre_eV": -7.99, "lower_mark_eV": -10.6, "upper_mark_eV": -5.3}, "V 3d": {"electrons_per_atom": 3.0, "centre_eV": -3.61, "lower_mark_eV": -6.4, "upper_mark_eV": 0.0}, "C 2p": {"electrons_per_atom": 2.5, "centre_eV": -6.36, "lower_mark_eV": -9.6, "upper_mark_eV": -3.1}, "O 2p": {"electrons_per_atom": 4.8, "centre_eV": -4.71, "lower_mark_eV": -9.0, "upper_mark_eV": -3.0}, "F 2p": {"electrons_per_atom": 5.6, "centre_eV": -4.92, "lower_mark_eV": -6.4, "upper_mark_eV": -3.7}}, "shares_within_0.3_eV_of_the_valence_band_top_percent": {"V 3d": 84, "F 2p": 13, "O 2p": 1, "H 1s": 1, "the rest": 1}, "shares_within_0.3_eV_of_the_conduction_band_bottom_percent": {"C 2p": 72, "N 2p": 24, "V 3d": 1, "the rest": 3}, "shares_of_the_highest_filled_state_percent": {"V 3d": 83, "F 2p": 14, "O 2p": 1, "the rest": 1}, "shares_of_the_lowest_empty_state_percent": {"C 2p": 74, "N 2p": 21, "V 3d": 1, "F 2p": 1, "the rest": 3}, "other_spins_edge_below_the_valence_band_top_eV": 2.72, "other_spins_edge_above_the_conduction_band_bottom_eV": 0.0, "top_and_bottom_have_opposite_spins": false}, "ground_state": {"method": "r²SCAN+rVV10", "program": "our DFT code", "energy_above_hull_meV_per_atom": 145, "magnetic_order": "ferromagnetic", "kind_of_order_is_decided_in_this_method": false}, "notes_on_the_results": {"notes": ["What a shell has below the lowest energy that is counted, as in the 2s bands of N, O and F, is left out, so its count can be short. That limit may run through a band here, so the marks and centres of N 2p and H 1s may depend on it.", "The remaining notes are on the crystal's structure and ground state.", "The magnetic order is undecided, since the lowest states are too close to rank with confidence."]}, "run_times": {"this_property": ["Our DFT code, r²SCAN+rVV10 single point with density of states (38 atoms, 120 k-points, 616-point k-mesh for the density of states, spin-polarised): 2.8 min on 16 vCPUs (AMD EPYC)."]}}